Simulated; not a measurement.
{"formula": "RbIrTeO6", "space_group": "P312", "property": "relaxed structure and formation energy", "method": {"name": "r²SCAN", "program": "dft", "known_error": "On oxides and halides in our tests, it missed measured formation enthalpies by 0.07 eV per atom and volumes by 1% on average. Its competing phases and elements may have used any of our builds. Put on one zero, their energies agreed within 0.13 meV per atom in nine of ten, but about one magnetic run in fifty ended in another state."}, "notes": ["A learned potential took the relaxation's first steps, and DFT finished it. No distortion of lower symmetry was looked for, except any that an order of spins or orbitals brings, so the crystal may be unstable against one.", "The values with spin–orbit coupling rest on a further run, with no atom moved and the spins started along c. All the others leave it out.", "The hull is built from a list of measured and predicted phases of these elements, in the same method. Most of those were relaxed by a learned potential and then loosely by DFT, which in a few left the potential's cell as it was.", "In our tests the cohesive energies of 22 transition metals missed by 0.4 eV per atom on average, and a compound carries its elements' errors in proportion.", "The formation energy is relative to bcc Rb, fcc Ir, trigonal Te and O₂ molecules.", "Our list of phases has no other structure of this formula, so none was compared.", "Its gap is called direct or indirect in the zone of the magnetic cell, which is twice as large as the crystal's primitive cell and folds its bands.", "Its two gaps alone don't show whether spin–orbit coupling has inverted the bands.", "With spin–orbit coupling a gap in r²SCAN is usually too narrow, unless the bands are inverted, so it needn't be nearer the real one than the gap without.", "The magnetic orders were compared without spin–orbit coupling, which is strong on Ir, and can change which is lowest.", "r²SCAN can choose the wrong magnetic order, or give one to a crystal that really has none."], "caution": "Some of these results are doubtful; see the notes after them.", "values": {"formation_energy_eV_per_atom": -1.163, "energy_above_hull_meV_per_atom": 19, "cohesive_energy_eV_per_atom": 4.18, "band_gap_eV": 0.53, "gap_is_direct": false, "least_direct_gap_eV": 0.62, "density_g_per_cm3": 5.53, "volume_Å3_per_atom": 16.74, "magnetic_order": "antiferromagnetic", "kind_of_order_is_decided_in_this_method": false, "net_moment_μB_per_formula_unit": 0.0, "formation_energy_with_spin_orbit_eV_per_atom": -1.161, "band_gap_with_spin_orbit_eV": 0.24, "dimensions_of_bonding": 3, "is_polar": false, "nearest_neighbours_Å": {"Te–O": 1.95, "Ir–O": 1.96, "Rb–O": 2.9}, "neighbours": {"Rb": "6 O at 2.90 Å", "Ir": "6 O at 1.96 Å [IrO₆ octahedron, angles 79 to 99°]", "Te": "6 O at 1.95 Å [TeO₆ octahedron, angles 79 to 99°]", "O": "1 Te at 1.95 Å, 1 Ir at 1.96 Å (Te–O–Ir 101°) and 1 Rb at 2.90 Å"}, "lowest_mixture_of_other_formulas": [{"formula": "Rb2IrTe3O12", "space_group": "C2/m", "share_of_atoms": 0.667, "formation_energy_eV_per_atom": -1.264, "structure_is_by_analogy": true}, {"formula": "RbIr2O6", "space_group": "Fd-3m", "share_of_atoms": 0.333, "formation_energy_eV_per_atom": -1.016, "structure_is_from": "OQMD"}], "energy_above_that_mixture_meV_per_atom": 19}, "structure": {"cell": {"a": 5.235, "c": 6.347}, "sites": [["Rb", "1a", 0, 0, 0], ["Ir", "1d", "1/3", "2/3", 0.5], ["Te", "1f", "2/3", "1/3", 0.5], ["O", "6l", -0.0015, 0.3856, 0.6727]], "relaxed_in": "r²SCAN", "before_relaxation": {"source": "a calculated one from the Alexandria database", "space_group": "P312", "cell": {"a": 5.308, "c": 6.426}, "sites": [["Rb", "1a", 0, 0, 0], ["Ir", "1d", "1/3", "2/3", 0.5], ["Te", "1f", "2/3", "1/3", 0.5], ["O", "6l", 0.001, 0.386, 0.6731]]}}, "notes_on_the_results": {"notes": ["Through its 6 O, Ir shares edges with 3 Te. Through its 6 O, Te shares edges with 3 Ir. That count leaves out Rb.", "The relaxed crystal is itself among the listed phases, one from Alexandria.", "The magnetic order is undecided, since the lowest states are too close to rank with confidence.", "Without a U, the gap in r²SCAN of a compound with moments on an open d shell can be several times too narrow.", "By the formula's charges, its Ir has four 5d electrons, and in an octahedron spin–orbit coupling usually leaves such an ion with no moment (J = 0). So the real crystal may well have no moments on Ir, and no order of them. In our tests K₂OsBr₆ and Ba₂YIrO₆ kept their moments even with the coupling, though both are really non-magnetic (Warzanowski et al., doi:10.1103/PhysRevB.108.125120, 2023; and Hammerath et al., arXiv:1707.06027, 2017)."]}, "run_times": {"relaxation_and_ground_state": ["The learned potential PET-MAD, first guess at the structure, which DFT may not use (9 atoms): 14 s on 4 vCPUs (Intel Xeon).", "r²SCAN single point, 8 runs: from 11 s (9 atoms, 150 k-points, light settings) to 36 s (9 atoms, 288 k-points, spin-polarised) on 4 vCPUs (Intel Xeon), summing to 3.0 min.", "r²SCAN single point, 5 runs (spin-polarised): from 17 s (18 atoms, 90 k-points, light settings) to 29 s (36 atoms, 48 k-points, light settings) on 16 vCPUs (Intel Xeon), summing to 1.9 min.", "r²SCAN relaxation (9 atoms, 150 k-points, spin-polarised, 7 steps): 14 s on 16 vCPUs (Intel Xeon).", "r²SCAN single point with band energies, 4 runs (18 atoms, spin-polarised): from 9 s (48 k-points, bands at 12 k-points) to 39 s (147 k-points, bands at 71 k-points) on 16 vCPUs (Intel Xeon), summing to 1.7 min.", "r²SCAN+SOC single point with band energies, 2 runs (18 atoms, 48 k-points): 35 s (with a search for the band edges over many further k-points) and 37 s (bands at 12 k-points) on 16 vCPUs (Intel Xeon).", "Together these used 93 vCPU-minutes."]}}